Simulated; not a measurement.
{"guest": "Mg", "face": "IrAl(110)", "about": "Mg in place of Ir, from the face inwards. That bears on whether it gathers at the face of a growing film of IrAl, or is buried in it. The face was cut from the crystal with a = 3.01 Å, with Al and Ir outermost.", "method": "Plane-wave PAW DFT in VASP 6.6.1, with its usual datasets at 450 eV. rev-vdW-DF2 made the structures, from the proposals of the learned potential PET-MAD. RPBE, BEEF-vdW and r²SCAN+rVV10 are single points on those, with all lengths scaled to each one's own lattice. The face is an ideal one, in a small cell with no other defect, and energies are electronic unless they say otherwise. The slab is Al24Ir24, 10.8 Å thick with its lowest 16 atoms held, in a cell of 0.51 nm² by 24.1 Å. Its k-mesh is 3×3 for structures and 5×5 for energies, which are extrapolated from a Gaussian smearing of 0.2 eV, and have a dipole correction. The slab's runs have no spin, and each state was tested for a magnet from one start in rev-vdW-DF2. Against rev-vdW-DF2's, lengths are +0.8% in RPBE, +0.5% in BEEF-vdW, -0.5% in r²SCAN+rVV10. The guest is counted from solid Mg, and the atom that it replaces from solid Ir, which needn't be in equilibrium with this compound.", "search": "One Ir atom was replaced in each of 3 of its planes. At each site, PET-MAD relaxed 32 starts up to 1.5 Å off the site, and DFT the lowest one or two that stayed within 2.4 Å of it and left the other atoms on theirs. Any structure in which whole planes of the film had slid was set aside, even if lower, since these values are for the unfaulted film. The guest may be lower between the atoms, on top of the face, or where a neighbour has filled the site, none of which is sought here, and nor is any barrier.", "known_errors": ["Our check against measurements, mostly quoted ones, had only lone atoms in pure metals, with no halogen and only two on a lattice site. It added the interstitials' zero-point energies. For the deepest H's energy against the enthalpy of solution in the bulk, in 14 cases (H), rev-vdW-DF2 was off by a mean 0.11 eV (24% of their mean size), and by 21% in the changes between them, which met our mark. The first figure is 42% in RPBE, 52% in BEEF-vdW and 23% in r²SCAN+rVV10. For the face's state against the deepest, beside the enthalpy of segregation, in 15 cases (C, S, Si and H), rev-vdW-DF2 was off by a mean 0.29 eV (23% of their mean size), and by 56% in the changes between them, which missed our mark. The first figure is 25% in RPBE, 25% in BEEF-vdW and 30% in r²SCAN+rVV10. Those on a lattice site were off by 0.70 eV (50%) and 0.75 eV (79%), against measurements that we had marked beforehand as weak.", "In random samples, the differences between a case's states and tops moved by a mean 0.01 eV (1% of their mean size) and at most 0.10 eV, in 174 cases, with two more k-points each way in rev-vdW-DF2. Lone atoms' formation energies then moved by a mean 0.01 eV (1% of their mean size) and at most 0.14 eV, in 171 cases. The Bader charges' grid wasn't tested.", "Our DFT code, a second code with its own datasets, differed on the energies between states and tops by a mean 0.02 eV (1% of their mean size) and at most 0.14 eV, in 122 cases, and in r²SCAN+rVV10 by a mean 0.02 eV (1% of their mean size) and at most 0.15 eV, in 122 cases. It didn't repeat the formation energies.", "On lattice sites, a larger slab moved those differences in rev-vdW-DF2 by a mean 0.11 eV (13% of their mean size) and at most 0.53 eV, in 18 cases, and the formation energies by a mean 0.09 eV (5% of their mean size) and at most 0.59 eV, in 20 cases.", "Between the atoms, a larger slab moved those differences in rev-vdW-DF2 by a mean 0.08 eV (4% of their mean size) and at most 0.37 eV, in 9 cases, and the formation energies by a mean 0.05 eV (4% of their mean size) and at most 0.20 eV, in 9 cases.", "With three times the starts, on the same potential, 1 of 119 states and 1 of 15 tops were new or over 0.05 eV lower."], "sites": [{"site_under_the_outermost_atoms_Å": 0.3, "the_guest_lies": "in the site", "formation_energy_eV": {"rev-vdW-DF2": 0.15, "RPBE": 0.34, "BEEF-vdW": 0.39, "r²SCAN+rVV10": 0.3, "range": "0.24 eV, 81% of their mean size", "signs": "agree"}, "energy_over_that_at_4.4_Å_eV": {"rev-vdW-DF2": -1.7, "RPBE": -1.52, "BEEF-vdW": -1.56, "r²SCAN+rVV10": -1.74, "range": "0.22 eV, 13% of their mean size", "signs": "agree"}, "in_rev-vdW-DF2": {"move_off_the_site_Å": 0.69, "height_over_the_clean_face's_outermost_atoms_Å": 0.44, "nearest_neighbours_Å": {"Ir": [2.81, 2.81], "Al": [2.86, 2.86, 2.86, 2.86, 3.08, 3.08]}, "bader_charge_e": 1.39, "largest_move_of_a_film_atom_Å": 0.28, "it_and_its_neighbours_Å": "Mg 0.00 0.00 0.44; Ir 2.22 -1.57 -0.23; Ir -2.22 1.57 -0.23; Al 0.01 2.83 -0.02; Al -2.66 -0.95 -0.02; Al 2.66 0.95 -0.02; Al -0.01 -2.83 -0.02; Al -1.19 0.84 -2.27; Al 1.19 -0.84 -2.27"}}, {"site_under_the_outermost_atoms_Å": 2.3, "the_guest_lies": "in the site", "formation_energy_eV": {"rev-vdW-DF2": 1.17, "RPBE": 1.22, "BEEF-vdW": 1.3, "r²SCAN+rVV10": 1.32, "range": "0.15 eV, 12% of their mean size", "signs": "agree"}, "energy_over_that_at_4.4_Å_eV": {"rev-vdW-DF2": -0.68, "RPBE": -0.63, "BEEF-vdW": -0.64, "r²SCAN+rVV10": -0.72, "range": "0.09 eV, 13% of their mean size", "signs": "agree"}, "in_rev-vdW-DF2": {"move_off_the_site_Å": 0.29, "height_over_the_clean_face's_outermost_atoms_Å": -2.05, "nearest_neighbours_Å": {"Al": [2.7, 2.7, 2.7, 2.7, 2.79, 2.79, 2.81, 2.81], "Ir": [2.75, 2.76, 2.94, 2.94, 3.14, 3.14]}, "bader_charge_e": 1.51, "largest_move_of_a_film_atom_Å": 0.29, "it_and_its_neighbours_Å": "Mg 0.00 0.00 -2.05; Al 2.53 0.91 -2.23; Al -2.53 -0.91 -2.23; Al 0.01 2.69 -2.23; Al -0.01 -2.69 -2.23; Ir -1.20 -1.70 -0.24; Ir 1.20 1.70 -0.24; Al 1.22 -0.86 -4.41; Al -1.22 0.86 -4.41; Al -1.30 0.92 0.28; Al 1.30 -0.92 0.28; Ir 2.39 -1.69 -2.34; Ir -2.39 1.69 -2.34; Ir 1.21 1.72 -4.38; Ir -1.22 -1.72 -4.38"}}, {"site_under_the_outermost_atoms_Å": 4.4, "the_guest_lies": "in the site", "formation_energy_eV": {"rev-vdW-DF2": 1.85, "RPBE": 1.86, "BEEF-vdW": 1.94, "r²SCAN+rVV10": 2.04, "range": "0.19 eV, 10% of their mean size", "signs": "agree"}, "in_rev-vdW-DF2": {"move_off_the_site_Å": 0.09, "height_over_the_clean_face's_outermost_atoms_Å": -4.34, "nearest_neighbours_Å": {"Al": [2.68, 2.68, 2.68, 2.68, 2.7, 2.7, 2.71, 2.71], "Ir": [2.9, 2.9, 2.93, 2.93, 3.01, 3.01]}, "bader_charge_e": 1.51, "largest_move_of_a_film_atom_Å": 0.13, "it_and_its_neighbours_Å": "Mg 0.00 0.00 -4.34; Al -2.52 -0.91 -4.38; Al -0.02 -2.68 -4.38; Al 0.02 2.68 -4.38; Al 2.52 0.91 -4.38; Al 1.27 -0.90 -2.13; Al -1.27 0.90 -2.13; Al -1.24 0.88 -6.58; Al 1.24 -0.88 -6.58; Ir -1.21 -1.71 -2.34; Ir 1.21 1.71 -2.34; Ir 2.39 -1.69 -4.41; Ir -2.39 1.69 -4.41; Ir 1.22 1.72 -6.49; Ir -1.22 -1.72 -6.50"}}], "run_times": ["rev-vdW-DF2 single points on a crystal at several volumes in VASP, 3 runs (1 to 2 atoms): 359 to 495 s each on 16 vCPUs (AMD EPYC).", "RPBE single points on a crystal at several volumes in VASP, 3 runs (1 to 2 atoms): 24 to 35 s each on 16 vCPUs (AMD EPYC).", "BEEF-vdW single points on a crystal at several volumes in VASP, 3 runs (1 to 2 atoms): 226 to 449 s each on 16 vCPUs (AMD EPYC, Intel Xeon).", "r²SCAN+rVV10 single points on a crystal at several volumes in VASP, 3 runs (1 to 2 atoms): 80 to 168 s each on 16 vCPUs (AMD EPYC).", "a search with the learned potential PET-MAD, 4 runs (48 atoms): 28 to 47 s each on 16 vCPUs (AMD EPYC, Intel Xeon).", "rev-vdW-DF2 relaxation of a slab in VASP, with the learned potential PET-MAD choosing the steps, 5 runs (48 atoms): 255 to 588 s each on 16 vCPUs (AMD EPYC, Intel Xeon).", "rev-vdW-DF2 single point on a slab in VASP, with Bader's charges by critic2, 4 runs (48 atoms): 257 to 432 s each on 16 vCPUs (AMD EPYC, Intel Xeon).", "RPBE, BEEF-vdW and r²SCAN+rVV10 single points on a slab in VASP, 4 runs (48 atoms): 1,197 to 2,568 s each on 16 vCPUs (AMD EPYC, Intel Xeon).", "rev-vdW-DF2 test for spin in VASP, 4 runs (48 atoms): 455 to 814 s each on 16 vCPUs (AMD EPYC)."]}